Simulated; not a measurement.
{"formula": "C6H8N2O", "space_group": "P2_1/c", "property": "refractive index and optical absorption", "method": {"name": "r²SCAN+rVV10 by independent particles, moved to HSE06's gap, without excitons, local fields, phonons or spin–orbit coupling", "program": "dft", "known_error": "In our tests on three crystals of molecules or rare-gas atoms the refractive index was 6 to 9% too high, partly because their relaxed cells are denser than the measured ones."}, "notes": ["Local fields, which are strong in a molecule or a molecular ion, would lower the index most along its bonds, and can halve the birefringence, though they hardly changed a carbonate's.", "The onsets rest on HSE06's gap, which is too narrow in such crystals, and leave out excitons, which lower a real edge and so take back much of that error, or reverse it. In our two tests, that gap lay 0.3 and 0.4 eV above the measured edge of absorption.", "The remaining notes are on the crystal's structure and ground state.", "In a crystal of molecules, the gap in r²SCAN+rVV10 was typically 35 to 45% narrower than by G₀W₀ in our tests."], "values": {"refractive_index_at_long_wavelengths": 1.74, "electronic_permittivity": 3.02, "refractive_index_at_589_nm": 1.78, "refractive_index_at_589_nm_by_polarisation": {"along b": 1.69, "at 34° from c": 1.71, "at 30° from a": 1.94}, "birefringence_at_long_wavelengths": 0.219, "birefringence_at_589_nm": 0.246, "abbe_number": 23, "onset_of_direct_absorption_at_1_per_μm_eV": 4.34, "onset_above_band_gap_eV": 0.07, "onset_of_direct_absorption_at_10_per_μm_eV": 4.46, "direct_absorption_at_589_nm_per_μm": 0, "efficiency_of_an_ideal_solar_cell_0.5_μm_thick_by_direct_absorption_percent": 0.0}, "structure": {"cell": {"a": 6.864, "b": 4.641, "c": 18.682, "beta": 93.49}, "sites": [["C", "4e", 0.0202, 0.1852, 0.3934], ["C", "4e", 0.0414, 0.1616, 0.8295], ["C", "4e", 0.2068, 0.2075, 0.7929], ["C", "4e", 0.3159, 0.5425, 0.8833], ["C", "4e", 0.3479, 0.0967, 0.3195], ["C", "4e", 0.4579, 0.7425, 0.4173], ["H", "4e", 0.0711, 0.512, 0.6895], ["H", "4e", 0.1364, 0.656, 0.017], ["H", "4e", 0.2257, 0.6055, 0.5823], ["H", "4e", 0.2265, 0.092, 0.7434], ["H", "4e", 0.2885, 0.0983, 0.6024], ["H", "4e", 0.3905, 0.5288, 0.4141], ["H", "4e", 0.4785, 0.0547, 0.2916], ["H", "4e", 0.4819, 0.7061, 0.9746], ["O", "4e", 0.3635, 0.2258, 0.1162], ["N", "4e", 0.148, 0.711, 0.0704], ["N", "4e", 0.1559, 0.4995, 0.9198]], "relaxed_in": "r²SCAN+rVV10", "starting_structure": "a measured one from the Crystallography Open Database"}, "ground_state": {"method": "r²SCAN+rVV10", "program": "dft", "energy_above_hull_meV_per_atom": 162, "magnetic_order": "none"}, "notes_on_the_results": {"notes": ["Every transition is moved up by 0.83 eV, which makes the least direct gap 4.27 eV, as in HSE06. That is also its band gap.", "The transition across r²SCAN+rVV10's least direct gap, at Γ, is forbidden or nearly so: its Kane energy 2|p|²/m is under 0.01 eV. The first transition at that point whose mean Kane energy is 1 eV or more lies 0.20 eV higher.", "Some polarisation reaches 1 per μm at 4.32 eV, and at 4.59 eV all of them do, a spread of 0.27 eV. The first polarisation lies along b and the last at 7° from c, 90° apart.", "Up to 11 eV, the mean ε₂, smoothed by 0.1 eV, has peaks of 2.4 at 4.9 eV, 3.6 at 5.6 eV, 1.9 at 6.4 eV and 3.0 at 7.0 eV.", "The remaining notes are on the crystal's structure and ground state.", "Its volume ends 7% smaller than in the measured structure from which it began. The calculation leaves out thermal and zero-point expansion."]}, "run_times": {"this_property": ["HSE06 single point with band energies (68 atoms, 12 k-points, bands at 8 k-points): 44 s on 16 vCPUs (Intel Xeon).", "r²SCAN+rVV10 single point with independent-particle optics (68 atoms, 36 k-points, 18-point k-mesh for the optics, 248 bands, k·p interpolation between the k-points): 29 s on 16 vCPUs (Intel Xeon).", "r²SCAN+rVV10 single point with independent-particle optics (68 atoms, 36 k-points, 1 k-point for the optics, 92 empty bands): 33 s on 16 vCPUs (Intel Xeon).", "Together these used 28 vCPU-minutes."]}}